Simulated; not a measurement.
{"formula": "Rb3Tl2Br9", "space_group": "P-3m1", "property": "effective masses", "method": {"name": "r²SCAN+rVV10 without spin–orbit coupling or phonons, as the bare bands' conductivity masses, averaged over each edge's carriers at 300 K", "program": "The DFT code and BoltzTraP2 26.3.1"}, "notes": ["A carrier's mass is the harmonic mean over directions.", "The distance to the next band is the least at one k-point, among the states within 0.1 eV of the edge.", "Spin–orbit coupling on its heavy atoms can change the masses markedly."], "caution": "Some of these results are doubtful; see the notes after them.", "values": {"electron_mass_mₑ": 0.17, "electron_masses_by_direction_mₑ": {"in the ab plane": 0.17, "along c": 0.16}, "electron_density_of_states_mass_mₑ": 0.16, "effective_density_of_conduction_states_at_300_K_per_cm3": 1.5e+18, "conduction_bottom_at": "Γ", "distance_to_the_next_conduction_band_eV": 2.58, "hole_mass_mₑ": 1.8, "hole_masses_by_direction_mₑ": {"in the ab plane": 1.8, "along c": 2.0}, "hole_density_of_states_mass_mₑ": 5.8, "effective_density_of_valence_states_at_300_K_per_cm3": 3.5e+20, "valence_top_at": "A", "distance_to_the_next_valence_band_eV": 0.0}, "structure": {"cell": {"a": 7.659, "c": 9.383}, "sites": [["Rb", "1a", 0, 0, 0], ["Rb", "2d", "1/3", "2/3", 0.3368], ["Tl", "2d", "1/3", "2/3", 0.8042], ["Br", "3e", 0.5, 0, 0], ["Br", "6i", 0.1602, 0.8398, 0.6658]], "relaxed_in": "r²SCAN+rVV10", "starting_structure": "a calculated one from the Alexandria database"}, "ground_state": {"method": "r²SCAN+rVV10", "program": "dft", "energy_above_hull_meV_per_atom": 16, "magnetic_order": "none"}, "notes_on_the_results": {"notes": ["The gap of these bands, 0.26 eV, is well under HSE06's with spin–orbit coupling, 0.68, so a light band's mass is probably too light.", "The remaining notes are on the crystal's structure and ground state.", "The crystal lies 16 meV per atom above another structure of this formula, one built by analogy with a form of Rb₃Bi₂Br₉, in space group P2_1/c.", "In r²SCAN+rVV10, a gap as narrow as this crystal's is often half the real one, or less."], "on_the_method": {"known_error": "These bands' gap is far from HSE06's, which our tests don't cover, and a light band's mass can then be off by a factor of two or more."}}, "run_times": {"this_property": ["r²SCAN+rVV10 single point with band energies, 6 runs (14 atoms, 4×4×4 k-mesh): from 6 s (bands at 91 k-points) to 66 s (bands at 320 k-points) on 16 vCPUs, summing to 2.2 min.", "BoltzTraP2, band interpolation and Boltzmann transport (14 atoms, 10 bands, 476 irreducible k-points): 15 s on 4 vCPUs (AMD EPYC).", "Together these used 36 vCPU-minutes."]}}